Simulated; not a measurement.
{"formula": "Ba2YF8", "space_group": "C2/m", "property": "relaxed structure and formation energy", "method": {"name": "r²SCAN", "program": "dft", "known_error": "On oxides and halides in our tests, it missed measured formation enthalpies by 0.07 eV per atom and volumes by 1% on average. Its competing phases and elements may have used one too. Put on one zero, their energies agreed within 0.13 meV per atom in nine of ten, but about one magnetic run in fifty ended in another state."}, "notes": ["A learned potential took the relaxation's first steps, and DFT finished it. No distortion of lower symmetry was looked for, except any that an order of spins or orbitals brings, so the crystal may be unstable against one.", "The hull is built from a list of measured and predicted phases of these elements, in the same method. Most of those were relaxed by a learned potential and then loosely by DFT, which in a few left the potential's cell as it was.", "In our tests the cohesive energies of 22 transition metals missed by 0.4 eV per atom on average, and a compound carries its elements' errors in proportion.", "The states at the Fermi level are averaged over about 0.1 eV.", "A label such as F1 counts that element's sites, in the structure's order.", "The formation energy is relative to bcc Ba, hcp Y (ferromagnetic in r²SCAN, unlike the real metal; the moments lower that metal by about 40 meV per Y atom) and F₂ molecules.", "Our list of phases has no other structure of this formula, so none was compared.", "r²SCAN can give a metal moments that are too large, or that the real one lacks, and can choose the wrong order."], "caution": "Some of these results are doubtful; see the notes after them.", "structure": {"cell": {"a": 14.59, "b": 4.278, "c": 5.847, "beta": 113.98}, "sites": [["Ba", "4i", 0.3325, 0, 0.3206], ["Y", "2a", 0, 0, 0], ["F", "4i", 0.1089, 0, 0.3928], ["F", "4i", 0.1387, 0, 0.9333], ["F", "4i", 0.287, 0, 0.7319], ["F", "4i", 0.4942, 0, 0.2053]], "relaxed_in": "r²SCAN", "before_relaxation": {"source": "a calculated one from the Alexandria database", "space_group": "C2/m", "cell": {"a": 15.2, "b": 4.289, "c": 5.856, "beta": 111.92}, "sites": [["Ba", "4i", 0.3325, 0, 0.3209], ["Y", "2a", 0, 0, 0], ["F", "4i", 0.0945, 0, 0.3958], ["F", "4i", 0.1392, 0, 0.9488], ["F", "4i", 0.2802, 0, 0.7175], ["F", "4i", 0.4892, 0, 0.1945]]}}, "values": {"formation_energy_eV_per_atom": -3.853, "energy_above_hull_meV_per_atom": 94, "cohesive_energy_eV_per_atom": 5.24, "band_gap_eV": 0.0, "states_at_fermi_level_per_eV_per_atom": 0.73, "unenhanced_sommerfeld_coefficient_mJ_per_K2_per_mol_of_atoms": 1.71, "density_g_per_cm3": 5.14, "volume_Å3_per_atom": 15.16, "magnetic_order": "ferromagnetic", "kind_of_order_is_decided_in_this_method": false, "net_moment_μB_per_formula_unit": 1.0, "dimensions_of_bonding": 3, "is_polar": false, "nearest_neighbours_Å": {"Y–F": 2.2, "F–F": 2.55, "Ba–F": 2.64}, "neighbours": {"Ba": "11 F at 2.64 to 3.23 Å [1 more F at 3.45 Å]", "Y": "8 F (2 at 2.20, 2 at 2.21 and 4 at 2.47 Å) [distorted YF₈ cube]", "F1": "1 Y at 2.20 Å and 2 Ba at 2.64 Å", "F2": "1 Y at 2.21 Å and 3 Ba (2 at 2.73 and 1 at 2.81 Å)", "F3": "1 F at 2.55 Å and 4 Ba (2 at 2.70, 1 at 2.74 and 1 at 3.23 Å)", "F4": "2 Y at 2.47 Å and 2 Ba at 2.70 and 2.90 Å"}, "lowest_mixture_of_other_formulas": [{"formula": "Ba4Y3F17", "space_group": "P1", "share_of_atoms": 0.727, "formation_energy_eV_per_atom": -4.376, "structure_is_from": "the Materials Project"}, {"formula": "BaF2", "space_group": "Fm-3m", "share_of_atoms": 0.182, "formation_energy_eV_per_atom": -4.183, "structure_is_from": "the Materials Project"}, {"formula": "F2", "space_group": "C2/c", "share_of_atoms": 0.091, "formation_energy_eV_per_atom": -0.048, "structure_is_from": "the Materials Project"}], "energy_above_that_mixture_meV_per_atom": 94}, "notes_on_the_results": {"notes": ["Through its 11 F, Ba shares faces with 4 Ba, edges with 3 Ba and 4 Y, and corners with 2 Ba and 1 Y. Through its 8 F, Y shares edges with 8 Ba and 2 Y, and corners with 2 Ba.", "The magnetic order is undecided, since the lowest states are too close to rank with confidence.", "Its Fermi level lies about 0.2 eV below a gap of about 8.0 eV, with 1 hole between them for every 11 atoms. The crystal's carriers and moments are those of holes in its anions' p bands. A functional without exact exchange spreads such holes too far, and so can a hybrid on the same symmetric structure. A real crystal would probably trap them, on single anions or in bonds between two, and not be a magnetic metal."]}, "run_times": {"relaxation_and_ground_state": ["The learned potential PET-MAD, first guess at the structure, which DFT may not use (11 atoms): 15 s on 4 vCPUs (AMD EPYC).", "r²SCAN single point, 2 runs (11 atoms): 13 s (72 k-points, spin-polarised) and 18 s (200 k-points, light settings) on 4 vCPUs (AMD EPYC).", "r²SCAN single point, 21 runs (spin-polarised): from 8 s (11 atoms, 200 k-points, light settings) to 2.3 min (44 atoms, 144 k-points) on 16 vCPUs (AMD EPYC), summing to 9.4 min.", "r²SCAN relaxation (11 atoms, 243 k-points, spin-polarised, 9 steps): 26 s on 16 vCPUs (AMD EPYC).", "r²SCAN single point with band energies, 2 runs (11 atoms, 576 k-points, spin-polarised): 18 s (bands at 10 k-points) and 41 s (bands at 372 k-points) on 16 vCPUs (AMD EPYC).", "Together these used 2.9 vCPU-hours."]}}